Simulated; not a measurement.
{"formula": "YBiCu2O2S2", "space_group": "P4mm", "property": "surface energy and band edges", "of": {"face": "(0 0 1)", "terminations": ["half a plane of S, with 2 Cu at 1.39 Å beneath it as cut", "half a plane of S, with Bi at 1.76 Å beneath it as cut"]}, "method": {"name": "r²SCAN on a slab", "program": "dft"}, "notes": ["The cut leaves half of one plane on each side, and a face that ends in a whole plane can have very different values.", "The cut breaks 13.7 Cu–S (2.36 Å) bonds per nm², besides 13.7 Bi–S (3.23 Å) contacts, for the two new faces together.", "The slab's two sides differ, so its energy and stress are their means, and any pair of numbers is in the order of the terminations.", "The slab is bare and stoichiometric. A learned potential (PET-OMat) chose its cut.", "The values leave out spin–orbit coupling.", "The remaining notes are on the crystal's structure and ground state.", "r²SCAN binds monovalent Cu in oxides too weakly against divalent Cu and the metal, by about 0.1 eV for each Cu atom in our test against measurement. So it makes Cu₂O unstable against CuO and Cu, though the real one is stable.", "r²SCAN puts Cu's and Ag's filled d levels too high, so such a compound's gap is typically 0.6 to 1.1 eV too narrow, and can close.", "With spin–orbit coupling a gap in r²SCAN is usually too narrow, so it needn't be nearer the real one than the gap without."], "caution": "Some of these results are doubtful; see the notes after them.", "structure": {"cell": {"a": 3.826, "c": 8.506}, "sites": [["Y", "1a", 0, 0, 0], ["Bi", "1b", 0.5, 0.5, 0.285], ["Cu", "2c", 0.5, 0, 0.6555], ["O", "2c", 0.5, 0, 0.1411], ["S", "1a", 0, 0, 0.4923], ["S", "1b", 0.5, 0.5, 0.8301]], "relaxed_in": "r²SCAN", "starting_structure": "a calculated one from the Open Quantum Materials Database", "slab": {"atoms": 48, "thickness_A": 25.5, "surface_cell": {"a": 3.83, "b": 7.65, "gamma": 90.0}}}, "values": {"mean_surface_energy_J_per_m2": null, "ionisation_energy_eV": null, "electron_affinity_eV": null}, "ground_state": {"method": "r²SCAN", "program": "dft", "energy_above_hull_meV_per_atom": 25, "magnetic_order": "none"}, "notes_on_the_results": {"notes": ["As cut, the slab has an electric field inside, from a polar cut or from charge that passes between its sides, and it wasn't relaxed. Another termination of this face needn't have one. Such a field tilts a slab's levels, and makes its energy depend on its thickness. So its figures are unreliable, and none is given as a value."], "on_the_method": {"known_error": "None applies, since it gives no value."}}, "run_times": {"this_property": ["The learned potential PET-OMat, first guess at the structure, which DFT may not use (8 atoms): 11 s on 4 vCPUs (AMD EPYC).", "The learned potential PET-OMat, screening and relaxations of candidate slabs, 5 runs (at most 128 atoms): from 33 s (1 face) to 6.3 min (13 faces) on 16 vCPUs, summing to 11 min.", "r²SCAN single point, 24 runs: from 19 s (16 atoms, 800 k-points) to 8.5 min (64 atoms, 60 k-points, cell with vacuum) on 16 vCPUs (Intel Xeon), summing to 47 min.", "r²SCAN single point, 16 runs: from 11 s (8 atoms, 126 k-points) to 2.3 min (8 atoms, 1,725 k-points) on 4 vCPUs (Intel Xeon), summing to 13 min.", "r²SCAN relaxation in a fixed cell, 9 runs (cell with vacuum): from 13 s (24 atoms, 10 k-points, 5 steps) to 11 min (128 atoms, 6 k-points, 12 steps) on 16 vCPUs (Intel Xeon), summing to 23 min.", "r²SCAN single point with band energies, 4 runs (cell with vacuum): from 1.9 min (40 atoms, 32 k-points, bands at 26 k-points) to 9.6 min (128 atoms, 8 k-points, bands at 14 k-points) on 16 vCPUs (Intel Xeon), summing to 21 min.", "r²SCAN single point with band energies, 2 runs (8 atoms, bands at 1 k-point): 10 s (128 k-points) and 10 s (64 k-points) on 4 vCPUs (Intel Xeon).", "HSE06 single point with band energies (8 atoms, 128 k-points, bands at 1 k-point): 19 s on 16 vCPUs (AMD EPYC).", "HSE06 single point, 3 runs (cell with vacuum): from 58 s (24 atoms, 10 k-points) to 9.7 min (40 atoms, 12 k-points) on 16 vCPUs (Intel Xeon), summing to 12 min.", "Together these used 31 vCPU-hours.", "These runs were for 8 cuts of its faces together."]}}